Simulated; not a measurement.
{"property": "formation energy and charge levels of a defect in a 2D semiconductor or insulator", "host": "monolayer WS₂ (2H)", "formula": "WS2", "defect": "Y on a site of W beside a vacancy on a site of S", "symbol": "Y_W–v_S", "series": ["Atoms on a site of W, beside a vacancy on a site of S, in monolayer WS₂, with what is put in changing", "Monolayers with Y on the site of a cation beside a vacancy on the site of an anion, with the host changing"], "method": "Plane-wave PAW DFT in our DFT code, on a free-standing monolayer that repeats only in its plane, with no symmetry and no vibrations. r²SCAN+rVV10 made 74 rough relaxations in a cell of 48 sites at one k-point, from different sites, remade bonds, random moves and net spins, and from the lowest neutral shapes among 120 relaxations in the learned potential PET-MAD and in another. r²SCAN+rVV10 relaxed the lowest few at each charge in the main cell of 108 sites at Γ, and HSE06, which has no dispersion here, relaxed the lowest few of those, and each charge's shape at the next. r²SCAN+rVV10 also tried HSE06's lowest. rev-vdW-DF2 relaxed only r²SCAN+rVV10's lowest, or failing that HSE06's. Each of these three functionals has its own lattice, which is held. Forces were brought under 0.025 eV/Å. The charges from −2 to +2 were tried. The screened hybrid is a single point on HSE06's structure. It is r²SCAN with a share of exact exchange that follows the sheet's calculated screening, from 7% at short range to 100% at long range. Spin–orbit coupling is only in the values that name it, which are single points with any moment along the normal. Each listed charge's lowest state in the main cell was tested by our DFT code's search for lower electronic states. A charged cell is corrected to a lone defect by our own form of the dielectric-slab correction (after Komsa and others, Phys. Rev. X 4, 031044), with r²SCAN+rVV10's static polarisabilities and the far atoms' potentials.", "lab_check_and_known_error": "This kind missed its lab check for levels, sites and ionisation energies, and passed it for the type of doping. The levels were measured by tunnelling in Mo and W dichalcogenides on substrates, while these sheets are free, and are themselves uncertain by 0.1 to 0.35 eV. With spin–orbit shifts added, HSE06's one-electron levels missed 21 measured depths by 0.30 eV on average (14% of the gap, against a mark of 10%), mostly by being shallower, and ordered 87% of clearly different pairs rightly. Its charge transition levels missed 12 by 0.29 eV (15%), the screened hybrid's by 0.27 (14%), and both ordered only 55% rightly. HSE06 had the measured type of doping in 24 of 26 cases, and the site, shape or spin in 10 of 14, some of them measured on thicker crystals, and two hosts' ionisation energies missed by 3% on average. Before doubtful measurements were set aside those were 25 of 29, 10 of 15 and, for three hosts, 6%. No formation energy was checked against a measurement. In r²SCAN+rVV10, and mostly in Mo and W dichalcogenides, a cell about twice as large moved formation energies and levels by 0.02 eV on average (under 1% of the mean energy or gap), though a shallow carrier's can move by 0.2. In that functional VASP repeated 49 formation energies to 0.02 eV on average (0.7% of their mean size), and 99 levels to under 0.01 eV (0.3% of the gap). In 59 cases from across this kind, a search with three times the starts found an HSE06 state that was over 0.1 eV lower (4% of a typical gap) at 10 of 195 charges, by up to 0.85 eV, though at none in a Mo or W dichalcogenide.", "definitions": "A defect counts as named while its guests stay near their sites and no other atom leaves its own by most of a bond. Other defects of the same atoms, such as swaps, weren't searched in full. Charge transition levels are thermodynamic, between the lowest shapes and spins found at each charge, and include the weakly screened energy of charging a sheet in vacuum. Of the band gaps, only the screened hybrid's and G₀W₀'s have that energy too, so a level just beyond another method's edge (a negative depth) can be inside a free sheet's gap. The screened hybrid's depths can be a few tenths of an eV too large, as its gap is mostly wider than G₀W₀'s and lacks spin–orbit coupling. A substrate or a dielectric would narrow the gap, and make donors and acceptors shallower. A carrier spreads over the cell if its mean weight on the outer half of the atoms is over 60% of that on all. A charge that is only such a carrier isn't counted, and a method that doesn't hold a charge has no value for its levels. A defect that is positive at mid-gap acts as a donor, and one that is negative as an acceptor, while a neutral one may still be a deep trap. There two charges are given where a level lies within 0.1 eV, and a neutral defect's spread carrier counts as given up. The screening length is 2π times the in-plane polarisability. One-electron levels are Kohn–Sham eigenvalues above that method's valence band, aligned by the far atoms with no charge correction. They're among the ten bands on either side of the last filled one, less those that spread over the cell. Without spin or spin–orbit coupling each holds two electrons. HSE06's solid reservoirs have r²SCAN+rVV10's cells, which are scaled to its own minimum unless they hold layers, chains or molecules. In a limit that is rich in one of the host's elements, the monolayer sets the other's, and no further compound is considered. A method in which the monolayer is unstable against its elements has no such limits. Heights count from the bent sheet, and nearest atoms are in Å from the defect's middle, with z along the normal. Moments are Hirshfeld's. A small v is a vacancy.", "notes": ["Y_W–v_S(+1) has another spin within 0.05 eV in HSE06, so its spin is undecided.", "Y_W–v_S(+1) has opposed moments in HSE06, which favours them, so it may be a broken-symmetry stand-in for the true spin state. Its largest moment is 0.4 μB there, and 0.3 in r²SCAN+rVV10.", "Y_W–v_S(0) has another spin within 0.05 eV in HSE06, so its spin is undecided.", "Y_W–v_S(-1) has another spin within 0.05 eV in HSE06, so its spin is undecided.", "Y_W–v_S(-1) has opposed moments in HSE06, which favours them, so it may be a broken-symmetry stand-in for the true spin state. Its largest moment is 0.5 μB there, and 0.5 in r²SCAN+rVV10.", "In r²SCAN+rVV10 the level to the charge +2 lies well inside the valence band, and isn't listed.", "The charge -3 wasn't tried, and may be stable too.", "In HSE06 the charge +1 is stable over less than 0.15 eV, which is within the method's error."], "host_values": {"lattice_constants_Å": {"HSE06": [3.159], "r²SCAN+rVV10": [3.17], "rev-vdW-DF2": [3.173]}, "bonds_in_HSE06_Å": {"W–S": [2.4]}, "band_gap_eV": {"HSE06": 2.36, "screened hybrid": 2.93, "r²SCAN+rVV10": 1.97, "rev-vdW-DF2": 1.86, "r²SCAN+rVV10 with spin–orbit coupling": 1.71, "G₀W₀ from r²SCAN, on HSE06's structure": 2.7}, "valence_band_from_the_vacuum_eV": {"HSE06": -6.11, "screened hybrid": -6.43, "r²SCAN+rVV10": -5.95, "rev-vdW-DF2": -5.93, "r²SCAN+rVV10 with spin–orbit coupling": -5.72}, "static_screening_length_in_r²SCAN+rVV10_Å": 37.7, "formation_energy_eV_per_formula_unit": {"HSE06": -2.74, "r²SCAN+rVV10": -2.55, "rev-vdW-DF2": -2.49}}, "formation_energy_when_neutral_eV": {"from hcp Y, bcc W and α-S": {"HSE06": 3.49, "r²SCAN+rVV10": 3.13, "rev-vdW-DF2": 3.22}, "on the two limits": "They are lower bounds, since a guest's own compounds with the host's elements may form first, which can raise them by several eV.", "W-rich, with Y from hcp Y": {"HSE06": 2.11, "r²SCAN+rVV10": 1.86, "rev-vdW-DF2": 1.98}, "S-rich, with Y from hcp Y": {"HSE06": 0.74, "r²SCAN+rVV10": 0.59, "rev-vdW-DF2": 0.73}}, "energy_to_part_it_into_its_two_neutral_defects_eV": {"HSE06": 0.69, "r²SCAN+rVV10": 0.64, "rev-vdW-DF2": 0.57}, "charge_with_the_Fermi_level_at_mid_gap": {"HSE06": "-1", "screened hybrid": "-1", "r²SCAN+rVV10": "-1", "rev-vdW-DF2": "-1"}, "charges_stable_within_the_gap": {"HSE06": [1, 0, -1, -2], "screened hybrid": [1, 0, -1, -2]}, "charge_transition_levels": [{"transition": "(+1/0)", "from_the_vacuum_eV": {"HSE06": -6.07, "screened hybrid": -6.08, "r²SCAN+rVV10": -6.04, "rev-vdW-DF2": -6.02, "r²SCAN+rVV10 with spin–orbit coupling": -5.97}, "above_the_valence_band_eV": {"HSE06": 0.04, "screened hybrid": 0.35, "r²SCAN+rVV10": -0.09, "rev-vdW-DF2": -0.09, "r²SCAN+rVV10 with spin–orbit coupling": -0.25}, "below_the_conduction_band_eV": {"HSE06": 2.32, "screened hybrid": 2.58, "r²SCAN+rVV10": 2.06, "rev-vdW-DF2": 1.96, "r²SCAN+rVV10 with spin–orbit coupling": 1.96}}, {"transition": "(0/-1)", "from_the_vacuum_eV": {"HSE06": -5.07, "screened hybrid": -5.08, "r²SCAN+rVV10": -5.07, "rev-vdW-DF2": -5.17, "r²SCAN+rVV10 with spin–orbit coupling": -5.03}, "above_the_valence_band_eV": {"HSE06": 1.04, "screened hybrid": 1.35, "r²SCAN+rVV10": 0.88, "rev-vdW-DF2": 0.75, "r²SCAN+rVV10 with spin–orbit coupling": 0.7}, "below_the_conduction_band_eV": {"HSE06": 1.32, "screened hybrid": 1.58, "r²SCAN+rVV10": 1.09, "rev-vdW-DF2": 1.11, "r²SCAN+rVV10 with spin–orbit coupling": 1.01}}, {"transition": "(-1/-2)", "from_the_vacuum_eV": {"HSE06": -4.01, "screened hybrid": -4.03, "r²SCAN+rVV10": -4.03, "rev-vdW-DF2": -4.1, "r²SCAN+rVV10 with spin–orbit coupling": -4.01}, "above_the_valence_band_eV": {"HSE06": 2.11, "screened hybrid": 2.4, "r²SCAN+rVV10": 1.92, "rev-vdW-DF2": 1.83, "r²SCAN+rVV10 with spin–orbit coupling": 1.71}, "below_the_conduction_band_eV": {"HSE06": 0.25, "screened hybrid": 0.52, "r²SCAN+rVV10": 0.05, "rev-vdW-DF2": 0.03, "r²SCAN+rVV10 with spin–orbit coupling": 0.0}}], "agreement_of_the_methods": "HSE06, r²SCAN+rVV10 and rev-vdW-DF2 agree on the sign of the formation energy from the elements, and span 0.36 eV, or 10% of the largest. HSE06, screened hybrid, r²SCAN+rVV10 and rev-vdW-DF2 agree on its charge at mid-gap. From the vacuum, the 4 functionals' (+1/0) levels span 0.06 eV, or 3% of HSE06's gap. From the vacuum, the 4 functionals' (0/-1) levels span 0.10 eV, or 4% of HSE06's gap. From the vacuum, the 4 functionals' (-1/-2) levels span 0.09 eV, or 4% of HSE06's gap.", "states": [{"charge": 1, "method": "HSE06", "net_spin_μB": 0, "structure": "One Y lies 0.45 Å along the normal and 0.23 Å sideways from a site of W, with 6 S at 2.56 (×2), 2.71 (×2), 2.74 and 3.37 Å and 6 W at 3.19 (×2), 3.29 (×2) and 3.46 (×2) Å. A site of S is empty, and around it W–W is 3.06 Å, against 3.16 Å in the perfect sheet. The two sites are 2.40 Å apart. The sheet bends by 0.2 Å across the cell.", "largest_moments_μB": ["W 0.39", "W -0.27", "W -0.25", "W 0.22", "W -0.14", "Y 0.06"], "Bader_charges_e": ["Y +1.79"], "one_electron_levels_in_the_gap_eV": {"HSE06": ["0.73: up, empty, 60% on W, 35% on S, 5% on Y", "0.93: up, empty, 52% on W, 39% on S, 8% on Y", "1.78: up, empty, 66% on W, 30% on S", "2.12: up, empty, 63% on W, 35% on S", "2.31: up, empty, 56% on W, 40% on S", "0.09: down, filled, 64% on W, 33% on S", "0.77: down, empty, 56% on W, 37% on S, 7% on Y", "0.96: down, empty, 52% on W, 38% on S, 9% on Y", "1.83: down, empty, 68% on W, 28% on S", "2.08: down, empty, 58% on W, 38% on S"], "r²SCAN+rVV10 with spin–orbit coupling": ["0.26: empty", "0.29: empty", "0.39 (×2): empty", "1.19: empty", "1.22: empty", "1.47: empty", "1.51: empty", "1.70: empty"]}, "charge_correction_eV": 0.77, "nearest_atoms": ["Y 0.02 -0.80 0.45", "S -1.60 -1.95 -1.38", "S 1.62 -1.99 -1.40", "S -1.82 -2.03 1.75", "S -0.02 0.90 -1.70", "S 1.84 -2.09 1.73", "W -1.57 1.88 -0.21", "W 1.48 1.94 -0.30", "S 2.84 0.80 1.40", "S -3.02 0.87 1.47", "S 1.49 3.56 1.42", "S -1.54 3.57 1.44", "W -3.24 -1.04 0.04", "W -1.65 -3.80 0.12", "W 1.63 -3.84 0.12", "W 3.26 -1.13 0.00"], "next_states_found": [{"higher_by_eV": {"HSE06": 0.04}, "net_spin_μB": 0, "structure": "One Y lies 0.36 Å along the normal and 0.23 Å sideways from a site of W, with 5 S at 2.59 (×2), 2.67 and 2.70 (×2) Å and 6 W at 3.13 (×2), 3.28 (×2) and 3.47 (×2) Å. A site of S is empty, and around it W–W is 3.11 Å, against 3.16 Å in the perfect sheet. The two sites are 2.40 Å apart. Its moments are opposed (a broken-symmetry state), so this isn't a true gap between multiplets."}, {"higher_by_eV": {"HSE06": 0.04}, "net_spin_μB": 2, "structure": "One Y lies 0.36 Å along the normal and 0.23 Å sideways from a site of W, with 5 S at 2.59 (×2), 2.68 and 2.70 (×2) Å and 6 W at 3.13 (×2), 3.28 (×2) and 3.47 (×2) Å. A site of S is empty, and around it W–W is 3.10 Å, against 3.16 Å in the perfect sheet. The two sites are 2.40 Å apart. The sheet bends by 0.1 Å across the cell."}]}, {"charge": 0, "method": "HSE06", "net_spin_μB": 1, "structure": "One Y lies 0.25 Å along the normal and 0.19 Å sideways from a site of W, with 5 S at 2.59 (×2), 2.65 (×2) and 2.67 Å and 6 W at 3.14 (×2), 3.26 (×2) and 3.41 (×2) Å. A site of S is empty, and around it W–W is 3.06 Å, against 3.16 Å in the perfect sheet. The two sites are 2.40 Å apart.", "largest_moments_μB": ["W 0.29", "W 0.28", "W -0.26", "W -0.26", "W 0.26", "W 0.26", "Y 0.16"], "Bader_charges_e": ["Y +1.76"], "one_electron_levels_in_the_gap_eV": {"HSE06": ["0.13 (×2): up, filled, 60% on W, 34% on S, 6% on Y", "0.97: up, empty, 55% on W, 37% on S, 7% on Y", "1.96: up, empty, 66% on W, 31% on S", "2.22: up, empty, 70% on W, 29% on S", "0.19: down, filled, 62% on W, 34% on S", "0.98: down, empty, 60% on W, 32% on S, 8% on Y", "1.16: down, empty, 50% on W, 39% on S, 11% on Y", "2.08: down, empty, 70% on W, 27% on S"], "r²SCAN+rVV10 with spin–orbit coupling": ["0.02: filled", "0.09: filled", "0.42 (×2): empty", "0.57: empty", "1.34: empty", "1.44: empty", "1.63: empty"]}, "nearest_atoms": ["Y 0.00 -0.81 0.22", "S -1.66 -1.98 -1.49", "S 1.66 -1.98 -1.49", "W -1.53 1.89 -0.22", "W 1.53 1.89 -0.22", "S 1.79 -2.01 1.66", "S -1.79 -2.01 1.66", "S 0.00 0.97 -1.76", "S -2.98 0.86 1.44", "S 2.98 0.86 1.44", "S -1.51 3.57 1.45", "S 1.51 3.57 1.45", "W -3.24 -1.05 -0.01", "W -1.65 -3.80 0.07", "W 1.65 -3.80 0.07", "W 3.24 -1.05 -0.01"], "next_states_found": [{"higher_by_eV": {"HSE06": 0.04}, "net_spin_μB": 3, "structure": "One Y lies 0.28 Å along the normal and 0.16 Å sideways from a site of W, with 5 S at 2.58 (×2) and 2.66 (×3) Å and 6 W at 3.16 (×2), 3.26 (×2) and 3.39 (×2) Å. A site of S is empty, and around it W–W is 3.05 Å, against 3.16 Å in the perfect sheet. The two sites are 2.40 Å apart."}]}, {"charge": -1, "method": "HSE06", "net_spin_μB": 0, "structure": "One Y lies 0.17 Å along the normal and 0.14 Å sideways from a site of W, with 5 S at 2.59 (×2), 2.62 (×2) and 2.66 Å and 6 W at 3.17 (×2), 3.25 (×2) and 3.34 (×2) Å. A site of S is empty, and around it W–W is 3.05 Å, against 3.16 Å in the perfect sheet. The two sites are 2.40 Å apart.", "largest_moments_μB": ["W 0.54", "W -0.54", "W -0.19", "W 0.19", "W 0.06", "W -0.06", "S -0.05"], "Bader_charges_e": ["Y +1.75"], "one_electron_levels_in_the_gap_eV": {"HSE06": ["0.03: up, filled, 64% on W, 32% on S", "0.24: up, filled, 58% on W, 35% on S, 7% on Y", "0.44: up, filled, 61% on W, 34% on S, 6% on Y", "1.22: up, empty, 53% on W, 38% on S, 9% on Y", "2.21: up, empty, 71% on W, 27% on S", "0.03: down, filled, 64% on W, 32% on S", "0.24: down, filled, 58% on W, 35% on S, 7% on Y", "0.44: down, filled, 61% on W, 34% on S, 6% on Y", "1.22: down, empty, 53% on W, 38% on S, 9% on Y", "2.21: down, empty, 71% on W, 27% on S"], "r²SCAN+rVV10 with spin–orbit coupling": ["0.03 (×2): filled", "0.28 (×2): filled", "0.63 (×2): empty", "1.54 (×2): empty"]}, "charge_correction_eV": 0.78, "nearest_atoms": ["Y 0.00 -0.84 0.13", "S 1.69 -1.97 -1.54", "S -1.68 -1.97 -1.54", "W -1.53 1.91 -0.22", "W 1.53 1.91 -0.22", "S 1.78 -1.97 1.64", "S -1.77 -1.97 1.64", "S 0.00 1.02 -1.77", "S 2.99 0.87 1.43", "S -2.99 0.87 1.43", "S -1.51 3.59 1.45", "S 1.51 3.59 1.45", "W 1.61 -3.77 0.05", "W -1.61 -3.77 0.05", "W -3.24 -1.03 -0.02", "W 3.24 -1.03 -0.02"], "next_states_found": [{"higher_by_eV": {"HSE06": 0.04}, "net_spin_μB": 2, "structure": "One Y lies 0.18 Å along the normal and 0.14 Å sideways from a site of W, with 5 S at 2.58 (×2), 2.63 (×2) and 2.67 Å and 6 W at 3.17 (×2), 3.24 (×2) and 3.34 (×2) Å. A site of S is empty, and around it W–W is 3.02 Å, against 3.16 Å in the perfect sheet. The two sites are 2.40 Å apart."}]}, {"charge": -2, "method": "HSE06", "net_spin_μB": 1, "structure": "One Y lies 0.07 Å along the normal and 0.12 Å sideways from a site of W, with 5 S at 2.60 (×4) and 2.62 Å and 6 W at 3.14 (×2), 3.23 (×2) and 3.33 (×2) Å. A site of S is empty, and around it W–W is 3.06 Å, against 3.16 Å in the perfect sheet. The two sites are 2.40 Å apart.", "largest_moments_μB": ["Y 0.13", "W 0.13", "W 0.12", "W 0.10", "W 0.10", "S 0.08", "S 0.06"], "Bader_charges_e": ["Y +1.72"], "one_electron_levels_in_the_gap_eV": {"HSE06": ["0.20: up, filled, 66% on W, 30% on S", "0.44 (×2): up, filled, 60% on W, 32% on S, 7% on Y", "0.69: up, filled, 48% on W, 42% on S, 10% on Y", "0.24: down, filled, 65% on W, 30% on S, 5% on Y", "0.68 (×2): down, filled, 60% on W, 32% on S, 8% on Y", "1.29: down, empty, 48% on W, 42% on S, 10% on Y"], "r²SCAN+rVV10 with spin–orbit coupling": ["0.03: filled", "0.08: filled", "0.17: filled", "0.34: filled", "0.37: filled", "0.51: filled", "0.54: filled", "0.79: empty", "1.70: empty"]}, "charge_correction_eV": 3.15, "nearest_atoms": ["Y 0.00 -0.85 0.01", "S 1.71 -1.98 -1.60", "S -1.71 -1.98 -1.59", "W -1.53 1.88 -0.21", "W 1.53 1.88 -0.20", "S 1.75 -1.95 1.59", "S -1.75 -1.95 1.59", "S 0.00 1.04 -1.79", "S 3.02 0.89 1.44", "S -3.02 0.89 1.43", "S -1.51 3.57 1.45", "S 1.51 3.57 1.45", "W 3.22 -0.98 -0.04", "W -3.22 -0.98 -0.04", "W 1.64 -3.75 0.01", "W -1.64 -3.75 0.01"]}], "run_times": ["r²SCAN+rVV10 single point in our DFT code (48 atoms): 13 s on 4 vCPUs (AMD EPYC).", "r²SCAN+rVV10 rough relaxations of the search, up to eight in turn, in our DFT code, 20 runs (47 atoms): 58 to 1,404 s each on 4 vCPUs (AMD EPYC, Intel Xeon).", "relaxations with a learned potential, and not DFT (47 atoms): 3 s on one shared H100.", "relaxations with the learned potential PET-MAD, and not DFT (47 atoms): 119 s on 16 vCPUs (AMD EPYC).", "r²SCAN+rVV10 single point in our DFT code, 6 runs (107 to 108 atoms): 21 to 155 s each on 16 vCPUs (AMD EPYC, Intel Xeon).", "r²SCAN+rVV10 relaxation in our DFT code, 12 runs (107 atoms): 85 to 395 s each on 16 vCPUs (AMD EPYC, AMD EPYC 9755, Intel Xeon).", "HSE06 single point in our DFT code (108 atoms): 15 s on one H200.", "HSE06 relaxation in our DFT code, 11 runs (107 atoms): 12 to 30 s each on one H100.", "HSE06 search for a lower electronic state in our DFT code, 5 runs (107 atoms): 32 to 84 s each on one H100.", "r²SCAN+rVV10 search for a lower electronic state in our DFT code, 5 runs (107 atoms): 200 to 1,557 s each on 16 vCPUs (AMD EPYC, Intel Xeon).", "screened hybrid single point in our DFT code (108 atoms): 20 s on one H200.", "screened hybrid single point with a search for a lower electronic state in our DFT code, 4 runs (107 atoms): 80 to 89 s each on one H100.", "rev-vdW-DF2 single point in our DFT code (108 atoms): 19 s on 16 vCPUs (AMD EPYC).", "rev-vdW-DF2 relaxation with a search for a lower electronic state in our DFT code, 4 runs (107 atoms): 127 to 592 s each on 16 vCPUs (AMD EPYC, Intel Xeon).", "r²SCAN+rVV10 spin–orbit single point in our DFT code (108 atoms): 9 s on one H200.", "r²SCAN+rVV10 spin–orbit single point with a search for a lower electronic state in our DFT code, 4 runs (107 atoms): 29 to 35 s each on one H100."]}